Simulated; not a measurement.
{"property": "migration barrier of a dopant or an impurity", "host": "YF3", "host_structure": "orthorhombic", "guest": "O", "defect": "interstitial O", "charge": -2, "unpaired_electrons": 0, "choice_of_charge": "A rough first look in r²SCAN tried the charges +2, 0 and −2. This one was taken as the lowest of those over part of the gap. It needn't be the stable one at a given Fermi level.", "definition": "The highest point of the lowest path that was found on which the guest can travel without end in at least one direction, counted from the defect's lowest form (a form is a relaxed local minimum), at a fixed charge and spin. As for diffusion in equilibrium, the path needn't pass through that form, though a guest that starts there has to get out of it first. The guest may take a host atom's site while that atom stays beside it (within 3.3 Å for the lowest form, unless the path has a lower one, and about 4.6 Å on the way, or 0.3 Å more in the larger cell). It leaves out the energy to form the defect, and any trapping at others.", "method": "Plane-wave PAW DFT in our DFT code, on the host's r²SCAN lattice, with the supercell fixed and all atoms free. Forms were relaxed from many starts and joined by climbing-image elastic bands, in r²SCAN at 420 eV, in 64 sites with one mean-value k-point. The search then went on from its low forms and hops in 256 sites with the Γ point. In all it took 245 relaxations and 163 bands in r²SCAN. r²SCAN's barrier is from single points on the deciding structures, at 520 eV with one mean-value k-point. HSE06's adds to each of those the change from r²SCAN to HSE06 in the 64-site cell, where both relaxed the forms and the bands. HSE06 had no search of its own. The barrier has no spin polarisation. Single points at 420 eV, with the searches' k-points, then tested the lowest form and the highest saddle against r²SCAN's triplet and, if that lay under 2.5 eV above, against a start with opposite spins. Warnings about magnetism can come from those. A charged cell has a uniform background, and no correction, which would nearly cancel in a barrier. There is no zero-point, thermal, spin–orbit or added dispersion term.", "known_errors": "Against measured barriers of interstitials, r²SCAN missed 13 in covalent semiconductors, mostly silicon, by 0.11 eV on average (at worst 0.75 too low); 5 of H, Li and He in TiO₂, SnO₂ and In₂O₃ by 0.42 eV on average (at worst 1.15 too low); and 10 loosely measured ones, most in nitrides, by 0.43 eV on average (at worst 1.15 too low). HSE06 did about as well. None was of a halogen or in HfO₂, ZrO₂ or Al₂O₃, and a measured barrier can include trapping or be along a harder direction. The search can miss a lower form or path. A second one, with other random starts and twice the effort, moved 3 of 97 barriers by over 0.1 eV. VASP, on the same structures, came within 0.02 eV of 18 r²SCAN barriers of closed-shell defects in hosts with a gap, on average, and 0.11 at worst.", "migration_barrier_eV": {"r2SCAN": 0.98, "HSE06": 0.99}, "r2SCAN_barrier_is_for_travel": "within the (1 0 0) plane", "directions": {"about": "These are r²SCAN's as relaxed, and those by extent count from form A. Directions and planes are in the conventional cell, and stand for their equivalents, which together may span more dimensions than one path does. All but the lowest had a lighter search, and so are upper bounds.", "r2SCAN_barriers_by_extent_of_travel_eV": {"within the (1 0 0) plane": 0.98, "in all three dimensions": 1.31}}, "path": {"about": "Structures and energies here are r²SCAN's as relaxed, before the final single points, and energies count from form A. A letter stands for all of a form's copies by symmetry, and a hop may be taken either way. Up to five of the lowest forms are listed, with those on the path. Other atoms than those named may lie well off their sites.", "forms": {"A": {"r2SCAN_energy_eV": 0.0, "is": "O 0.4 Å from a site of F, with a displaced F atom 2.7 Å from it. Nearest to the guest are 3 Y at 2.23 to 2.26 Å, 5 F at 2.59 to 2.74 Å and 1 Y at 2.60 Å."}, "B": {"r2SCAN_energy_eV": 0.05, "is": "O on a site of F, with a displaced F atom 3.1 Å from it. Nearest to the guest are 3 Y at 2.14 to 2.15 Å and 3 F at 2.56 to 2.63 Å."}, "C": {"r2SCAN_energy_eV": 0.05, "is": "O on a site of F, with a displaced F atom 3.1 Å from it. Nearest to the guest are 3 Y at 2.13 to 2.28 Å and 1 F at 2.65 Å."}, "D": {"r2SCAN_energy_eV": 0.06, "is": "O on a site of F, with a displaced F atom 3.0 Å from it. Nearest to the guest are 3 Y at 2.15 to 2.20 Å and 3 F at 2.64 to 2.68 Å."}, "E": {"r2SCAN_energy_eV": 0.1, "is": "O on a site of F, with a displaced F atom 2.8 Å from it. Nearest to the guest are 3 Y at 2.15 to 2.17 Å and 3 F at 2.60 to 2.64 Å."}, "F": {"r2SCAN_energy_eV": 0.14, "is": "O on a site of F, with a displaced F atom 4.5 Å from it. Nearest to the guest are 3 Y at 2.13 to 2.18 Å and 3 F at 2.60 to 2.65 Å."}, "G": {"r2SCAN_energy_eV": 0.16, "is": "O on a site of F, with a displaced F atom 3.7 Å from it. Nearest to the guest are 3 Y at 2.14 to 2.16 Å and 3 F at 2.57 to 2.65 Å."}, "H": {"r2SCAN_energy_eV": 0.24, "is": "O 0.6 Å from a site of F, with a displaced F atom 2.5 Å from it. Nearest to the guest are 4 Y at 2.21 to 2.41 Å and 6 F at 2.48 to 2.73 Å."}, "I": {"r2SCAN_energy_eV": 0.44, "is": "O on a site of F, with a displaced F atom 2.3 Å from it. Nearest to the guest are 3 Y at 2.06 to 2.16 Å and 3 F at 2.33 to 2.57 Å."}}, "hops": [{"hop": 1, "between": ["G", "A"], "largest_moves": "F by 1.7 Å and F by 1.3 Å", "r2SCAN_energies_along_it_eV": [0.16, 0.2, 0.24, 0.18, 0.14, 0.11, 0.0]}, {"hop": 2, "between": ["I", "G"], "largest_moves": "F by 1.1 Å and F by 1.0 Å", "r2SCAN_energies_along_it_eV": [0.44, 0.55, 0.47, 0.27, 0.18, 0.16]}, {"hop": 3, "between": ["I", "F"], "largest_moves": "F by 1.9 Å and F by 1.4 Å", "r2SCAN_energies_along_it_eV": [0.44, 0.49, 0.51, 0.48, 0.29, 0.21, 0.14]}, {"hop": 4, "between": ["F", "E"], "largest_moves": "F by 1.6 Å and F by 1.6 Å", "r2SCAN_energies_along_it_eV": [0.14, 0.21, 0.22, 0.21, 0.19, 0.1]}, {"hop": 5, "between": ["B", "E"], "largest_moves": "F by 1.5 Å and F by 1.4 Å", "r2SCAN_energies_along_it_eV": [0.05, 0.14, 0.14, 0.15, 0.14, 0.1]}, {"hop": 6, "between": ["H", "B"], "largest_moves": "F by 1.8 Å and O by 0.7 Å", "r2SCAN_energies_along_it_eV": [0.24, 0.3, 0.25, 0.19, 0.1, 0.07, 0.05]}, {"hop": 7, "between": ["H", "A"], "largest_moves": "F by 2.8 Å, O by 2.6 Å, F by 2.0 Å and F by 1.4 Å", "r2SCAN_energies_along_it_eV": [0.24, 0.4, 0.59, 0.8, 0.98, 0.7, 0.49, 0.21, 0.17, 0.2, 0.0], "is_the_highest": true}], "a_sequence_of_hops_that_repeats": [1, 2, 3, 4, 5, 6, 7], "at_the_highest_saddle": "Nearest to the guest are 2 Y at 2.11 to 2.15 Å and 4 F at 2.36 to 2.53 Å."}, "r2SCAN_as_relaxed_by_sites_in_the_supercell_eV": {"64": 0.9, "256": 0.98, "64, for the larger cell's form and saddle": 0.8}, "structures": {"about": "The cells are the host's r²SCAN ones. The atoms are those within 4.5 Å of the guest, in Å from it, as r²SCAN relaxed them. The saddle needn't lie beside the lowest form.", "space_group": "Pnma (62)", "conventional_cell_ang": [[6.374, 0.0, 0.0], [0.0, 6.862, 0.0], [0.0, 0.0, 4.377]], "supercell_ang": [[12.748, 0.0, -8.754], [-12.748, 0.0, -8.754], [0.0, 13.723, 8.754]], "lowest_form": ["O 0.00 0.00 0.00", "Y 1.96 -1.07 0.05", "Y -1.13 -1.10 1.60", "Y 0.29 2.19 -0.45", "F 0.28 -2.54 0.41", "Y -1.07 -0.96 -2.16", "F 2.28 1.06 -0.74", "F -0.80 1.31 -2.20", "F 1.19 -1.19 -2.10", "F -2.54 0.17 -1.00", "F 1.04 -1.06 2.37", "F -2.05 -1.90 -0.31", "F -0.96 1.07 2.45", "F -1.93 2.37 0.18", "F 1.31 2.28 1.61", "F -3.10 0.19 1.45", "F 3.31 0.18 1.44", "F -0.82 -3.32 -1.92", "F 1.41 2.35 -2.84", "F 0.08 0.09 -4.07", "F 2.28 -3.29 -0.77", "F -0.99 -3.26 2.49", "F -1.02 3.67 -1.82", "Y -2.91 2.24 -2.10", "F 2.20 3.59 -0.74", "Y -2.86 2.33 2.25", "F 3.31 -2.39 1.45", "F -3.26 -2.36 1.64", "F 2.25 1.05 3.65", "F -2.96 0.27 -3.27", "Y -4.28 -1.06 -0.01", "F 4.24 -1.10 -0.61", "F 3.32 0.19 -2.97", "F 0.11 4.46 0.34", "F -2.14 -1.08 3.80"], "highest_saddle": ["O 0.00 0.00 0.00", "Y 0.05 1.46 -1.52", "Y -1.28 -1.67 0.41", "F -0.40 -1.34 -1.90", "F -1.72 0.25 1.69", "F 1.30 2.04 0.32", "F 0.91 -2.08 1.12", "Y 1.69 -1.83 -1.22", "Y 0.09 1.48 2.39", "F 1.91 0.25 -2.10", "F -2.23 1.58 -1.20", "F 2.03 0.27 2.27", "F 3.10 -0.56 0.10", "F -1.22 2.76 1.05", "F -3.31 -0.57 0.04", "F -0.06 -0.63 3.32", "F -0.02 -3.34 -0.81", "F -1.16 0.44 -3.28", "Y -3.19 1.58 0.85", "Y 3.35 1.60 0.95", "F -0.15 3.76 -1.04", "F -2.68 -1.91 -2.13", "F -2.38 -2.00 2.51", "F 1.98 2.84 -2.08", "Y 1.82 -1.89 3.12", "F 1.09 -1.99 -3.57", "F 2.11 2.84 2.44", "F -2.00 1.82 3.39", "F -1.19 -4.03 1.25", "F 3.10 -3.16 0.11", "Y -1.29 -1.81 -3.87", "F -1.22 2.90 -3.18"]}, "warnings_in_any_run_including_those_set_aside": {"cutoff_below_recommended": "The cutoff of 420 eV is below the recommended 500 eV.", "changed_orbitals": "An atom's p, d or f electrons moved to other orbitals or atoms between two SCF runs.", "barrier_in_doubt": "The path is highest at an end point, so it has no barrier, to the accuracy of force_tolerance.", "neb_end_point": "The last end point is at least 0.228 eV higher than another geometry on the same side of the energy maximum, so the barrier from this end point is underestimated."}, "run_times": ["a first look at one charge, with several r²SCAN relaxations side by side, in our DFT code (65 atoms): 373 s on 16 vCPUs (AMD EPYC).", "a stretch of the search, which is many r²SCAN relaxations and elastic bands, in our DFT code, 6 runs (65 to 257 atoms): 886 to 6,470 s each on 16 vCPUs (AMD EPYC).", "r²SCAN single point, in our DFT code, 2 runs (65 atoms): 16 to 20 s each on 16 vCPUs (AMD EPYC).", "r²SCAN single point, at the higher cutoff and on the finer mesh, in our DFT code, 4 runs (257 atoms): 73 to 96 s each on 16 vCPUs (AMD EPYC).", "relaxations in r²SCAN and then in HSE06, in our DFT code, 3 runs (65 atoms): 50 to 54 s each on 16 vCPUs (AMD EPYC).", "elastic bands in r²SCAN and then in HSE06, with their ends' relaxations, in our DFT code (65 atoms): 273 s on 16 vCPUs (AMD EPYC).", "HSE06 single point, in our DFT code (65 atoms): 34 s on 16 vCPUs (AMD EPYC).", "r²SCAN single points that test a closed shell against spin-polarised states, in our DFT code, 3 runs (65 to 257 atoms): 42 to 227 s each on 16 vCPUs (AMD EPYC)."]}